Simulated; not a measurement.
{"material": "A free film of tetragonal (P4₂/nmc) Hf0.5Zr0.5O2 with (100) faces, 8 layers of cations thick, at its crystal's own lattice, with 1 × (3 O replaced by 2 N) on each face of the cell", "series": ["A free film of tetragonal (P4₂/nmc) Hf0.5Zr0.5O2 with (100) faces, 8 layers of cations thick, at its crystal's own lattice, with both faces ended alike. What changes is the ending.", "A free film of a compound in the phase tetragonal (P4₂/nmc) with (100) faces, 8 layers of cations thick, at its crystal's own lattice, with 1 × (3 O replaced by 2 N) on each face of the cell. What changes is the compound.", "A free film of Hf0.5Zr0.5O2 with faces that come from the fluorite cube's {110}, 8 layers of cations thick, at its crystal's own lattice, with 1 × (3 O replaced by 2 N) on each face of the cell. What changes is the phase and its face."], "method": "Plane-wave PAW DFT in VASP 6.6.1, with static nuclei and a 600 eV cutoff, on a neutral periodic film of Hf8Zr8O26N4 with 14 Å of vacuum and a dipole correction. It was cut from the crystal's r²SCAN+rVV10 structure (indexed on a cell of 3.580, 3.580 and 5.181 Å at 90.0°, 90.0° and 90.0°), with a face of 5.181 × 7.160 Å at 90.0°. Hf and Zr fill alternate planes, which cross the film. Energies are on a 2×1 k-mesh that is shifted off Γ. Levels are on a 2×2 one with Γ, which can miss a band's edge, and so are HSE06's energies, as differences from r²SCAN+rVV10's. One-shot HSE06 is HSE06's energy and levels on r²SCAN+rVV10's orbitals, without self-consistency. There is no vibrational energy, substrate or electrode. The learned potential PET-MAD, with an electrostatic term of ours, relaxed 521 arrangements of a face on 1 cut of the crystal, with the inside held, and then 79 whole films. It also relaxed 13 starts made from the forms that like films take at another thickness or strain, in a smaller cell or in a like compound, or from its own with Hf and Zr exchanged. With steps from PET-MAD, r²SCAN+rVV10 relaxed 10 structures, and this is the lowest that keeps the phase. The others ended +0.01, +0.01, +0.08, -0.12, +0.21, -0.41, -0.44, -0.49 and -0.75 eV from it. One that only DFT keeps may have little or no barrier against leaving its phase. No larger cell was searched, and no other phase unless this film or a like one fell into it. Every atom was free, with no symmetry. The other functionals' values are single points on that structure and on its crystal's. By our own marks, a film keeps its phase if at most a twentieth of its middle layers' bonds break, as few are new, and as vectors they lie within 0.3 Å of the crystal's on average, and keep 40% of the differences between their lengths. A bond that moves by over 1.2 Å counts as broken.", "known_errors": ["We have no measured energy for this sort of ending.", "The crystals' ionisation energies in HSE06, one-shot or self-consistent, against 9 from photoemission on oxides and GaN: 7% off on average (our mark is 10%), and 3 are too large in size; the changes between them are 71% off (mark 50%), and 24 of 27 go the right way. This missed our marks.", "A search with twice the effort, from another seed, found a lower form, by over 0.02 J/m², in 3 of 34 films with an ending or moved ions that keep their phase. The largest gain was 0.09 J/m², or 8% of their mean surface energy.", "The records give the forms so found, but a film with no such start may have missed as much.", "In PBEsol, Quantum ESPRESSO's energies for each area differ from VASP's by 1.1% on average, in 82 of our bare films.", "On average over the 306 of our bare Hf0.5Zr0.5O2 films that had both, one-shot HSE06 differs from self-consistent HSE06 by 0.2% in the energy for each area, +0.05 eV (+0.6%) in the ionisation energy and +0.13 eV (+2.4%) in the gap."], "doubts": ["Some of these results are doubtful; see the notes after them."], "thickness_at_the_crystal's_density_nm": 1.43, "r²SCAN+rVV10_phase": "Of the 96 bonds that its middle has as cut, it has broken 2, and it has made 0 new. As vectors they lie 0.28 Å from the crystal's, and have 77% of the differences between their lengths. The coordination there is 6.8. So it keeps its phase. It is only metastable, as another film that was found lies 0.75 eV a cell (47 meV per cation) lower in r²SCAN+rVV10, at the same lattice. Of the 96 bonds that that one's middle has as cut, it has broken 13, and it has made 0 new. As vectors they lie 0.62 Å from the crystal's, and have -0% of the differences between their lengths. The coordination there is 6.3. So it has left its phase, as it was cut. Of the compound's crystals that we calculated, each turned and strained to fit, the nearest to its middle is tetragonal (P4₂/nmc), with the atoms a root-mean-square 0.35 Å off, and the next is monoclinic (P2₁/c), at 0.36 Å. That is no close fit.", "energies": {"about": "The film's energy over that of its crystal and the gases, for the area of its two faces, so it's their mean. The cell takes up 4 NH3 and gives off 6 H2O, as free molecules at 0 K.", "surface_energy_J_per_m2": {"r²SCAN+rVV10": 3.85, "r²SCAN": 3.564, "PBEsol": 3.262, "LDA": 3.664, "one-shot HSE06": 3.266, "HSE06": 3.265, "spread_as_percent_of_the_main_value": 15}, "the_compound's_usual_phase": "monoclinic (P2₁/c)", "the_film's_energy_over_that_phase's_crystal_and_the_gases_meV_per_cation": {"r²SCAN+rVV10": 1208.8, "r²SCAN": 1145.2, "PBEsol": 1050.8, "LDA": 1144.9, "one-shot HSE06": 1070.7, "HSE06": 1069.1}, "its_own_crystal's_part_of_that_meV_per_cation": {"r²SCAN+rVV10": 94.5, "r²SCAN": 113.7, "PBEsol": 106.7, "LDA": 84.5, "one-shot HSE06": 125.5, "HSE06": 124.3}, "coverage": "2.70 × (3 O replaced by 2 N) per nm²", "energy_of_the_change_from_the_bare_film_eV": {"for": "each (3 O replaced by 2 N)", "r²SCAN+rVV10": 4.512, "r²SCAN": 4.441, "PBEsol": 3.966, "LDA": 4.242, "one-shot HSE06": 3.987, "HSE06": 3.986, "methods_agree_on_the_sign": "yes"}}, "r²SCAN+rVV10_stress": {"about": "The film's stress beyond its crystal's, as the mean of its two faces. It's positive where a face would shrink, and x is along the cell's first axis.", "surface_stress_N_per_m": {"xx": -1.0, "yy": 4.06, "xy": -0.46}}, "levels_eV": {"the_top's_vacuum_over_the_bottom's": {"r²SCAN+rVV10": 0.0, "r²SCAN": 0.0, "PBEsol": 0.0, "LDA": 0.0, "HSE06": 0.0}, "about_the_edges": "Against the vacuum beside each face. The film's own edges are its last filled and first empty levels, wherever in the film they lie. The crystal's edges are those of the bulk, placed by the mean potential at the middle layers' cations, so they leave out surface states and confinement.", "the_film's_own_edges": {"r²SCAN+rVV10": {"top": {"ionisation_energy": 5.57, "electron_affinity": 2.08}, "bottom": {"ionisation_energy": 5.57, "electron_affinity": 2.08}, "gap": 3.49}, "one-shot HSE06": {"top": {"ionisation_energy": 6.11, "electron_affinity": 1.68}, "bottom": {"ionisation_energy": 6.11, "electron_affinity": 1.69}, "gap": 4.43}, "HSE06": {"top": {"ionisation_energy": 6.03, "electron_affinity": 1.67}, "bottom": {"ionisation_energy": 6.03, "electron_affinity": 1.67}, "gap": 4.36}}, "the_crystal's_edges": {"r²SCAN+rVV10": {"top": {"ionisation_energy": 6.24, "electron_affinity": 1.43}, "bottom": {"ionisation_energy": 6.24, "electron_affinity": 1.43}, "gap": 4.81}, "one-shot HSE06": {"top": {"ionisation_energy": 6.94, "electron_affinity": 0.93}, "bottom": {"ionisation_energy": 6.94, "electron_affinity": 0.93}, "gap": 6.01}, "HSE06": {"top": {"ionisation_energy": 6.83, "electron_affinity": 0.91}, "bottom": {"ionisation_energy": 6.84, "electron_affinity": 0.92}, "gap": 5.92}}, "change_in_the_crystal's_ionisation_energy_from_the_bare_film_as_the_faces'_mean": {"r²SCAN+rVV10": -0.99, "one-shot HSE06": -0.99, "HSE06": -1.07, "methods_agree_on_the_sign": "yes"}}, "r²SCAN+rVV10_structure": {"about": "Coordinations are Hoppe's effective ones, with their weighted bond lengths. An anion's charge is Bader's, with its hydrogens'. A face's anions are those down to 1.2 Å under its outer layer of cations.", "space_group_within_0.05_A": "P-1", "its_cut_leaves_two_like_faces": true, "the_crystal": {"coordination": 6.7, "bond_A": 2.15, "bader_charge_e": 2.68, "anions": ["8 O on 4 cations at 2.22 Å, -1.34 e"]}, "layers_of_cations_from_the_top": {"coordination": [4.9, 6.7, 6.9, 6.8, 6.8, 6.9, 6.7, 4.9], "bond_A": [2.068, 2.172, 2.173, 2.157, 2.157, 2.172, 2.172, 2.068], "bader_charge_e": [2.45, 2.58, 2.65, 2.68, 2.68, 2.65, 2.58, 2.45]}, "spacings_between_them_A": [1.38, 1.96, 1.755, 1.81, 1.755, 1.96, 1.38], "their_changes_from_the_crystal's_percent": [-22.9, 9.5, -1.9, 1.1, -2.0, 9.5, -22.9], "each_face's_anions_and_any_foreign_ones_inside": {"top": ["1 N on 3 cations at 2.14 Å, -1.75 e", "2 O on 3 cations at 2.11 Å, -1.32 e"], "bottom": ["1 N on 3 cations at 2.14 Å, -1.75 e", "2 O on 3 cations at 2.11 Å, -1.32 e"], "inside": ["2 N on 4 cations at 2.17 Å, -1.72 e"]}, "cell_A": [[5.181, 0.0, 0.0], [0.0, 7.16, 0.0], [0.0, 0.0, 26.9]], "fractional_positions": {"O": "0.3444 0.5023 0.7391; 0.8622 0.4951 0.7386; 0.8215 0.2295 0.6722; 0.3326 0.2805 0.6620; 0.3166 0.7175 0.6612; 0.2090 0.0028 0.6070; 0.7002 0.4928 0.6053; 0.7119 0.0064 0.5960; 0.1751 0.4995 0.5881; 0.2951 0.7630 0.5351; 0.7874 0.7432 0.5338; 0.2909 0.2388 0.5329; 0.7950 0.2574 0.5327; 0.7045 0.4934 0.4673; 0.2087 0.5119 0.4671; 0.7122 0.0074 0.4662; 0.2044 0.9878 0.4649; 0.3246 0.2512 0.4119; 0.7876 0.7444 0.4040; 0.7995 0.2579 0.3947; 0.2906 0.7480 0.3930; 0.1830 0.0332 0.3388; 0.1670 0.4703 0.3380; 0.6781 0.5213 0.3278; 0.6374 0.2557 0.2614; 0.1553 0.2485 0.2609", "N": "0.2580 0.9987 0.7323; 0.8063 0.7773 0.6741; 0.6932 0.9735 0.3259; 0.2416 0.7521 0.2677", "Zr": "0.1174 0.2679 0.7231; 0.5042 0.9932 0.6628; 0.9980 0.7511 0.6009; 0.4953 0.4995 0.5370; 0.0043 0.2512 0.4630; 0.5016 0.9997 0.3991; 0.9954 0.7576 0.3372; 0.3822 0.4829 0.2769", "Hf": "0.1021 0.7336 0.7230; 0.6055 0.5064 0.6807; 0.9989 0.2509 0.5968; 0.5053 0.0026 0.5303; 0.9942 0.7481 0.4697; 0.5006 0.4999 0.4031; 0.8941 0.2444 0.3193; 0.3975 0.0172 0.2770"}}, "notes_on_the_results": {"doubts": ["Any faces with which it leaves its phase are passed over, so its faces needn't be those that it has at other thicknesses.", "The bare film that its change counts from is only metastable, 0.30 J/m² over one that has left the phase, in r²SCAN+rVV10.", "No barrier towards the lower film was calculated, so this one may only rest on a shoulder on the way there."]}, "run_times": ["a crystal's r²SCAN+rVV10 relaxation in VASP, with steps from PET-MAD, 6 runs (12 to 24 atoms): 246 to 776 s each on 16 vCPUs (AMD EPYC, Intel Xeon).", "a search of the faces with the learned potential PET-MAD, 5 runs (46 to 48 atoms): 211 to 532 s each on 16 vCPUs (AMD EPYC, Intel Xeon).", "a film's r²SCAN+rVV10 relaxation in VASP, with steps from PET-MAD, 18 runs (46 to 48 atoms): 368 to 2,153 s each on 16 vCPUs (AMD EPYC, Intel Xeon).", "relaxations with the learned potential PET-MAD, 6 runs (46 to 48 atoms): 57 to 115 s each on 8 vCPUs (AMD EPYC, Intel Xeon).", "a film's single points in VASP, in r²SCAN+rVV10, r²SCAN, PBEsol and the LDA, with Bader's charges by critic2, 2 runs (46 to 48 atoms): 648 to 795 s each on 16 vCPUs (AMD EPYC, Intel Xeon).", "a film's one-shot HSE06 single point in VASP, after one in r²SCAN+rVV10, 2 runs (46 to 48 atoms): 612 to 808 s each on 16 vCPUs (AMD EPYC, Intel Xeon).", "a film's HSE06 single point in VASP, after one in r²SCAN+rVV10, 2 runs (46 to 48 atoms): 4,348 to 4,719 s each on 32 vCPUs (AMD EPYC, Intel Xeon).", "a crystal's single points in VASP, in r²SCAN+rVV10, r²SCAN, PBEsol and the LDA, with Bader's charges by critic2 (12 atoms): 167 s on 8 vCPUs (AMD EPYC).", "a crystal's one-shot HSE06 single point in VASP, after one in r²SCAN+rVV10, 3 runs (12 atoms): 121 to 210 s each on 8 vCPUs (AMD EPYC, Intel Xeon).", "a crystal's HSE06 single point in VASP, after one in r²SCAN+rVV10, 3 runs (12 atoms): 929 to 1,375 s each on 32 vCPUs (AMD EPYC).", "a crystal's single points in VASP, in r²SCAN+rVV10, r²SCAN, PBEsol and the LDA, with Bader's charges by critic2, 2 runs (12 atoms): 173 to 322 s each on 16 vCPUs (AMD EPYC).", "a molecule's r²SCAN+rVV10 relaxation in VASP, and its single points in the other functionals, 2 runs (3 to 4 atoms): 344 to 457 s each on 16 vCPUs (AMD EPYC, Intel Xeon)."]}